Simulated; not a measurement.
{"formula": "Cr5Fe", "space_group": "Cmmm", "property": "orbital make-up of the electronic states", "method": {"name": "r²SCAN, with Löwdin's projections of the states", "program": "our DFT code", "known_error": "In our tests on 61 crystals, our DFT code and VASP agreed within 0.05 eV on a centre and 1 point on a share nine times in ten, but another choice of orbitals often changes a share by 10 to 60% of itself, and typically moves a centre by 0.1 eV, or by 0.3 for an early metal's d and 0.7 for a metal's p."}, "notes": ["Our DFT code projects the states on free atoms' orbitals, made orthogonal by Löwdin's method, and our own script averages over energy, so counts and shares are approximate.", "A shell's centre is the mean energy of the middle 80% of its filled states, over all its element's atoms, and its marks are the means around their 10% and 90% points. Its count includes its share of the bonds, so a formally empty shell has one too.", "Energies are from the Fermi level, and states are counted down to −12 eV, or −17 for Cr 3d. A shell may have gaps between its marks, so its centre is a mean and needn't be a level. Weight in a distant band can pull a mark far out, and the centre too.", "Densities of states are of both spins, and are converged to about 5%, except beside narrow peaks and in dips. Those at the Fermi level are averaged over about 0.1 eV, so beside a steep edge they take in its tail.", "The rest of the states lies in shells that aren't named, such as most elements' outer s, or in no orbital, as between the atoms. Most metals' empty p shells aren't projected on, so their neighbours' counts and shares take in part of that weight.", "The remaining notes are on the crystal's structure and ground state.", "r²SCAN puts the magnetic metals Cr, Fe and Co too low in energy beside many of their compounds, so one that has been made can seem unstable, most of all where that element is among its competing phases.", "A non-collinear magnetic order, of which none was calculated, may be lower.", "r²SCAN can give a metal moments that are too large, or that the real one lacks, and can choose the wrong order."], "values": {"filled_shells": {"Cr 3d": {"electrons_per_atom": 5.1, "centre_eV": -2.52, "lower_mark_eV": -4.1, "upper_mark_eV": -1.3}, "Fe 3d": {"electrons_per_atom": 6.8, "centre_eV": -2.39, "lower_mark_eV": -4.0, "upper_mark_eV": -0.9}}, "states_at_the_fermi_level_per_eV_per_atom": 0.18, "mean_states_per_eV_per_atom_in_ranges_from_the_fermi_level": {"−1.5 to 0 eV": 0.7, "−0.3 to 0 eV": 0.17, "0 to 0.3 eV": 0.23, "0 to 1.5 eV": 1.17}, "shares_at_the_fermi_level_percent": {"Fe 3d": 38, "Cr 3d": 36, "the rest": 26}, "states_at_the_fermi_level_per_eV_per_atom_of_its_element": {"Cr 3d": 0.076, "Fe 3d": 0.41}}, "structure": {"cell": {"a": 4.124, "b": 12.355, "c": 2.946}, "sites": [["Cr", "2a", 0, 0, 0], ["Cr", "4i", 0, 0.335, 0], ["Cr", "4j", 0, 0.1643, 0.5], ["Fe", "2c", 0.5, 0, 0.5]], "relaxed_in": "r²SCAN", "starting_structure": "a calculated one from the Alexandria database"}, "ground_state": {"method": "r²SCAN", "program": "our DFT code", "energy_above_hull_meV_per_atom": 144, "magnetic_order": "ferrimagnetic"}, "notes_on_the_results": {"notes": ["Within 1.5 eV of the Fermi level the density of states, per eV and atom and averaged over about 0.1 eV, is highest (2.32) at +1.45 eV. Within 1.5 eV of the Fermi level it is lowest (0.16) at −0.10 eV."]}, "run_times": {"this_property": ["Our DFT code, r²SCAN single point with density of states (6 atoms, 972 k-points, 6,358-point k-mesh for the density of states, spin-polarised): 55 s on 16 vCPUs (Intel Xeon)."]}}